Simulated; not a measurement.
{"formula": "Ba3FeRu2O9", "space_group": "P6_3/mmc", "property": "lattice thermal conductivity", "of": {"temperature_K": 600}, "method": {"name": "the phonons' Boltzmann equation with three-phonon, four-phonon and isotope scattering but none by electrons or spins, and wave-like tunnelling between branches, on forces from r²SCAN+U", "program": "The DFT code, phono3py 4.13 and FourPhonon 1.3, with our own scripts for the force constants", "known_error": "In our test on six metals, against the lattice's part in published calculations that have the electrons' scattering, three came within 15% and three were about 2 to 4 times too high, and four carbides and nitrides that we checked for their high values were 4 to 9 times too high."}, "notes": ["The crystal is taken as perfectly ordered, and any mixing of its elements on one kind of site, as in a solid solution, would usually lower the conductivity, and greatly if their masses differ widely.", "The conductivity is a mean over directions, for the perfect lattice as it is at 0 K, whether or not that survives to this temperature.", "The force constants were fitted to the forces in 44 randomly displaced supercells, without the long-range forces of Born charges, which need a gap.", "The forces are those of the antiferromagnetic state that was calculated, at 0 K. Heat that the spins carry is left out, and so is their scattering of phonons. That scattering would lower the lattice's part, above all where the spins are disordered.", "The strongest bonds set the cubic forces' share, which says little of a loosely held atom.", "The carriers' medians are weighted by the heat that each mode carries, and that of the free path needn't be the product of the other two. These medians follow whichever modes still carry the heat, so more scattering can raise them.", "Branches are counted from the lowest at each wavevector.", "The phonons' mesh has 147 wavevectors, and a listed mode's share of the heat is that of all its equivalent wavevectors together. The modes nearest Γ also stand for the longer waves that the mesh misses, so their shares, and those of the lowest frequencies, depend on the mesh.", "Tunnelling between branches is in the conductivity, and is left out of the shares of the heat and of the medians.", "An element's sites are numbered in the order in which the structure lists them.", "The heat capacity and the diffusivity too are the vibrations' alone.", "The supercells' electrons are smeared by 0.2 eV, which weakens any anomaly that comes from the Fermi surface.", "Wavevectors q are in the reciprocal axes of the conventional cell.", "The remaining notes are on the crystal's structure and ground state.", "r²SCAN+U can choose the wrong magnetic order, or give one to a crystal that really has none."], "caution": "Some of these results are doubtful; see the notes after them.", "structure": {"cell": {"a": 5.74, "c": 14.146}, "sites": [["Ba", "2b", 0, 0, 0.25], ["Ba", "4f", "1/3", "2/3", 0.0897], ["Fe", "2a", 0, 0, 0], ["Ru", "4f", "1/3", "2/3", 0.6557], ["O", "6h", 0.5144, 0.0288, 0.25], ["O", "12k", 0.1689, 0.3378, 0.5813]], "relaxed_in": "r²SCAN+U (U = 2.5 eV on Fe)", "starting_structure": "a calculated one from the Materials Project"}, "values": {"conductivity_W_per_m_K": 2.0, "conductivity_by_axis_W_per_m_K": {"a": 2.0, "b": 2.0, "c": 2.0}, "isotopically_pure_conductivity_W_per_m_K": 2.0, "conductivity_in_100_nm_grains_W_per_m_K": 1.7, "conductivity_by_axis_within_one_100_nm_grain_W_per_m_K": {"a": 1.7, "b": 1.7, "c": 1.8}, "frequency_below_which_heat_is_carried_in_100_nm_grains_cm-1": {"50%": 64, "90%": 214}, "percent_of_heat_by_the_lowest_three_branches_in_100_nm_grains": 53, "lattice_thermal_diffusivity_mm2_per_s": 0.68, "isochoric_heat_capacity_MJ_per_m3_K": 2.92, "heat_carriers": {"median_free_path_nm": 12, "median_speed_km_per_s": 2.7, "median_lifetime_ps": 4.1, "percent_of_heat_capacity_that_carries_half_the_heat": 0.67}, "frequency_below_which_heat_is_carried_cm-1": {"50%": 58, "90%": 189}, "percent_of_heat_by_frequency_cm-1": {"0 to 50": 29, "50 to 100": 48, "100 to 150": 7, "150 to 200": 6, "200 to 250": 2, "250 to 300": 2, "over 300": 5}, "percent_of_heat_by_branch": {"1": 16, "2": 22, "3": 19, "4": 5, "5": 8, "6": 1, "7 to 90": 29}, "modes_that_carry_the_most_heat": [{"branch": 3, "at": "q = (1/7, 0, 0)", "equivalent_wavevectors": 6, "frequency_cm-1": 54, "speed_km_per_s": 5.1, "lifetime_ps": 7.7, "percent_of_heat": 10.5}, {"branch": 2, "at": "q = (1/7, 0, 1/3)", "equivalent_wavevectors": 12, "frequency_cm-1": 41, "speed_km_per_s": 3.0, "lifetime_ps": 11, "percent_of_heat": 8.5}, {"branch": 5, "at": "q = (1/7, 0, 1/3)", "equivalent_wavevectors": 12, "frequency_cm-1": 64, "speed_km_per_s": 4.4, "lifetime_ps": 4.2, "percent_of_heat": 7.2}, {"branch": 1, "at": "q = (1/7, 0, 1/3)", "equivalent_wavevectors": 12, "frequency_cm-1": 39, "speed_km_per_s": 3.0, "lifetime_ps": 6.5, "percent_of_heat": 5.1}, {"branch": 2, "at": "q = (1/7, 0, 0)", "equivalent_wavevectors": 6, "frequency_cm-1": 31, "speed_km_per_s": 3.1, "lifetime_ps": 9.2, "percent_of_heat": 4.8}, {"branch": 3, "at": "q = (0, 0, 1/3)", "equivalent_wavevectors": 2, "frequency_cm-1": 45, "speed_km_per_s": 5.1, "lifetime_ps": 9.7, "percent_of_heat": 4.0}, {"branch": 1, "at": "q = (1/7, 0, 0)", "equivalent_wavevectors": 6, "frequency_cm-1": 28, "speed_km_per_s": 2.8, "lifetime_ps": 6.9, "percent_of_heat": 2.9}, {"branch": 1, "at": "q = (1/7, 1/7, 1/3)", "equivalent_wavevectors": 12, "frequency_cm-1": 54, "speed_km_per_s": 2.5, "lifetime_ps": 4.7, "percent_of_heat": 2.1}], "heat_capacity_weighted_anharmonic_linewidth_percent_of_frequency": 4.7, "cubic_forces_at_classical_thermal_displacements_percent_of_harmonic": 25, "four_phonon_percent_of_heat_carrying_phonons_scattering": 10, "tunnelling_percent_of_conductivity": 24}, "ground_state": {"method": "r²SCAN+U", "program": "dft", "energy_above_hull_meV_per_atom": 0, "magnetic_order": "antiferromagnetic"}, "notes_on_the_results": {"notes": ["Those differ slightly, which adds to the error of any difference between the runs, and can by itself fail a check.", "In r²SCAN+U the crystal has no gap, or one of under 0.1 eV. Heat that electrons carry, which is most of a good metal's, is left out, and so is their scattering of phonons. In our test, InAs, InSb and black phosphorus, whose calculated gaps are under 0.1 eV, came within 13% of their measured conductivities. Cu, TiC and θ-TaN came within 15% of the lattice's part in published calculations that have that scattering, but W was 4 times as high. Al was about 2 to 3.5 times as high as published even without it. TiN, HfN, TaC and NbC, which were checked for their high values, were 4 to 9 times as high as published lattice parts.", "The conductivity would be 9% higher without four-phonon scattering, and unchanged in the relaxation-time approximation.", "Our own correction for the longest sound waves, which phono3py's mesh samples poorly, gives 14% of the conductivity.", "The grains' walls are taken to scatter every phonon. The conductivity in grains includes 0.48 W/(m K) of tunnelling, which was calculated again with the walls' scattering added to the modes' widths. The values by axis within one grain include tunnelling.", "Tunnelling isn't calculated again for the mean values without four-phonon scattering and with one isotope of each element, but is held at 0.48 W/(m K).", "By the fitted force constants, the lowest optical mode at Γ is 64 cm⁻¹, moving the atoms mostly perpendicular to c, with 57% of its kinetic energy on Ba (57% on Ba2), 18% on O (16% on O2), 15% on Ru and 10% on Fe; and the lowest mode of the waves that double the cell, at A, is 35 cm⁻¹, moving the atoms mostly perpendicular to c, with 53% of its kinetic energy on Ba (36% on Ba2 and 17% on Ba1), 22% on Ru and 17% on O (12% on O2). Under 40 cm⁻¹ the fit can be off by tens of cm⁻¹, and can hide a weak instability. A mode can be low because its atoms are heavy, so these shares needn't show which atom is held most loosely.", "At 600 K its phonons are strongly damped. Heat then also shifts their frequencies, which is left out, and can change the value by a third or more.", "A separate calculation of its harmonic spectrum, by frozen waves, found no imaginary mode at its own wavevectors.", "The remaining notes are on the crystal's structure and ground state.", "The Ru ions lie on a symmetry axis and, by a rough count from the net moment, may have their d level partly filled, and no run started from a Jahn–Teller distortion that alternates from ion to ion. So r²SCAN+U could have missed a gap that needs such a distortion, or an order of the orbitals or charges.", "The ground state's Fermi level lies about 0.2 eV above a gap of about 0.6 eV, with 2 electrons between them for every 30 atoms.", "The crystal comes out as a metal with its U, which suits insulators: a U favours moments, and an order of charges or orbitals that would open a gap can be missed.", "The ground state leaves out spin–orbit coupling, which is strong on Ru, and can change or remove the moments, and with them the order and any gap."]}, "run_times": {"this_property": ["Drawing of randomly displaced supercells: 2 s on 4 vCPUs (AMD EPYC).", "r²SCAN+U single point, 43 runs (spin-polarised): from 1.8 min (90 atoms, 18 k-points) to 17 min (150 atoms, 36 k-points) on 16 vCPUs, summing to 4.0 h.", "r²SCAN+U single point (90 atoms, 18 k-points, spin-polarised): 13 min on 32 vCPUs (Intel Xeon).", "r²SCAN+U single point (150 atoms, 10 k-points, spin-polarised): 83 min on 16 vCPUs (AMD EPYC).", "r²SCAN+U single point, 3 runs (spin-polarised): from 29 min (120 atoms, 20 k-points) to 2.1 h (150 atoms, 10 k-points) on 32 vCPUs, summing to 3.1 h.", "r²SCAN+U single point, with its SCF unconverged (150 atoms, 10 k-points, spin-polarised): 1.9 h on 16 vCPUs (AMD EPYC).", "phono3py and FourPhonon, phonon Boltzmann transport with three-phonon scattering and randomly sampled four-phonon processes, after a fit of force constants to given forces (30 atoms, 147 three-phonon q-points): 2.3 min on 16 vCPUs (Intel Xeon).", "Together these used 223 vCPU-hours."]}}